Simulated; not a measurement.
{"formula": "ScPd5Al4", "space_group": "P4/mmm", "property": "electric field gradients and quadrupole couplings", "method": {"name": "r²SCAN", "program": "our DFT code", "known_error": "In our tests on 74 crystals, 83 quadrupole couplings of various elements lay typically 10% from the measured ones, and within 25% four times in five, though small ones can be far off."}, "notes": ["The gradients are for atoms at rest. Vzz is the tensor's principal value of largest size. A coupling is the size of eQVzz/h, for the isotope's tabulated quadrupole moment Q (Stone, IAEA, INDC(NDS)-0833, 2021). A site's number counts its element's sites in the structure's order."], "caution": "Some of these results are doubtful; see the notes after them.", "structure": {"cell": {"a": 3.057, "c": 15.934}, "sites": [["Sc", "1a", 0, 0, 0], ["Pd", "1d", 0.5, 0.5, 0.5], ["Pd", "2h", 0.5, 0.5, 0.1205], ["Pd", "2h", 0.5, 0.5, 0.3095], ["Al", "2g", 0, 0, 0.2122], ["Al", "2g", 0, 0, 0.4046]], "relaxed_in": "r²SCAN", "starting_structure": "a calculated one from the Alexandria database"}, "values": {"sites": {"Sc": {"Vzz_1e21_V_per_m2": -2.32, "asymmetry": 0.0, "isotope": "45Sc", "quadrupole_coupling_size_MHz": 12.3, "highest_NQR_line_MHz": 2.64}, "Pd1": {"Vzz_1e21_V_per_m2": -0.33, "asymmetry": 0.0, "isotope": "105Pd", "quadrupole_coupling_size_MHz": 5.22, "highest_NQR_line_MHz": 1.57}, "Pd2": {"Vzz_1e21_V_per_m2": -1.97, "asymmetry": 0.0, "isotope": "105Pd", "quadrupole_coupling_size_MHz": 31.4, "highest_NQR_line_MHz": 9.43}, "Pd3": {"Vzz_1e21_V_per_m2": -1.48, "asymmetry": 0.0, "isotope": "105Pd", "quadrupole_coupling_size_MHz": 23.6, "highest_NQR_line_MHz": 7.08}, "Al1": {"Vzz_1e21_V_per_m2": 0.07, "asymmetry": 0.0, "Vzz_axis": "along c", "isotope": "27Al", "quadrupole_coupling_size_MHz": 0.239, "highest_NQR_line_MHz": 0.072}, "Al2": {"Vzz_1e21_V_per_m2": 0.05, "asymmetry": 0.0, "Vzz_axis": "along c", "isotope": "27Al", "quadrupole_coupling_size_MHz": 0.164, "highest_NQR_line_MHz": 0.049}}}, "ground_state": {"method": "r²SCAN", "program": "our DFT code", "energy_above_hull_meV_per_atom": 48, "magnetic_order": "none"}, "notes_on_the_results": {"notes": ["At Al1, a coarser mesh of k-points changes the gradient by 13%.", "At Al2, a coarser mesh of k-points changes the gradient by 31%.", "By Löwdin's projections, Al1's p orbital along the axis of Vzz holds 0.81 electrons, and the two across it 0.76 each on average; Al2's p orbital along the axis of Vzz holds 0.76 electrons, and the two across it 0.76 each on average. These counts move charge from anions to cations, so they compare only between sites with like neighbours, and to about 0.03 electron. In our tests an imbalance of under 0.2 electron followed the gradient poorly.", "The gradient at Pd1, Pd2 and Pd3 is what is left of large parts that cancel. In our repeats of gradients over 0.3 × 10²¹ V/m² that passed our other checks, our DFT code's and VASP's sizes differed by over a quarter at 3 of 36 sites of Pd and 12 of 55 of Pt.", "At Sc, Pd1, Pd2 and Pd3, a coarser mesh of k-points may change the gradient by up to a quarter, or by 0.04 × 10²¹ V/m² where it is small."]}, "run_times": {"this_property": ["Our DFT code, r²SCAN single point with electric field gradients, 2 runs (10 atoms): 16 s (2,646 k-points) and 17 s (1,350 k-points) on 16 vCPUs (Intel Xeon).", "Our DFT code, r²SCAN single point (10 atoms, 576 k-points): 29 s on 4 vCPUs (Intel Xeon).", "Together these used 11 vCPU-minutes."]}}